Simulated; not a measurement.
{"formula": "Mg", "space_group": "P6_3/mmc", "property": "electron–phonon coupling and superconductivity", "method": {"name": "Harmonic phonons and their coupling to the electrons by linear response in r²SCAN, without spin–orbit coupling, and then the isotropic Eliashberg equations, with an assumed μ* of 0.13, the conventional value (arXiv:cond-mat/9604124), which we take at the phonons' root mean square energy", "program": "dft", "known_error": "In our tests on 39 superconductors it gave 0.3 to 5.5 times the measured transition temperature, and typically 1.3 times, on 20 its λ was typically 1.5 times the value inferred from experiment, and a few metals that hardly superconduct, or don't, got transitions of up to 12 K."}, "notes": ["The mesh of phonons stands for a supercell 13 Å wide. The electrons' smearing of 0.4 eV, with which the phonons were calculated, can hide a weak charge-density wave. For the sums over the Fermi surface, the phonons and their coupling were interpolated onto a much denser mesh.", "A transition temperature of zero means that none was found down to 0.1 K."], "values": {"electron_phonon_coupling_lambda": 0.23, "three_lowest_branches_share_of_lambda_percent": 38, "most_strongly_coupled_share_of_the_zone_that_gives_half_of_lambda_percent": 39, "superconducting_temperature_K": 0.0, "superconducting_temperature_at_other_mu_star_K": {"0.10": 0, "0.16": 0}, "superconducting_temperature_anisotropic_K": 0.0, "sommerfeld_coefficient_with_phonon_enhancement_mJ_per_K2_per_mol_of_formula_units": 1.1, "states_of_both_spins_at_fermi_level_per_eV_per_atom": 0.38, "plasma_energy_eV": 7.4, "root_mean_square_fermi_speed_1e6_m_per_s": 1.12, "coupling_weighted_logarithmic_mean_phonon_energy_meV": 21, "coupling_weighted_root_mean_square_phonon_energy_meV": 24, "lambda_times_mean_square_phonon_energy_meV2": 130, "phonon_energy_below_which_half_of_lambda_lies_meV": 25, "highest_phonon_energy_meV": 33}, "measured": ["The measured resistivity is 4.39 μΩ cm, at 293 K (quoted by Wikipedia).", "The measured resistivity is 3.84 μΩ cm, along c, at 293 K, from critically evaluated measurements, on single crystals (assessed by Chi, Journal of Physical and Chemical Reference Data, 1979).", "The measured resistivity is 4.55 μΩ cm, in the basal plane, at 293 K, from critically evaluated measurements, on single crystals (assessed by Chi, Journal of Physical and Chemical Reference Data, 1979).", "The measured Sommerfeld coefficient is 1.3 mJ/K² per mole of formula units, from the heat capacity (quoted by Wikipedia).", "A measured resistivity includes scattering by defects, and in a magnet by spins.", "A measured coefficient includes the enhancement of the electrons' mass by phonons and by spin fluctuations.", "Measured: Sommerfeld coefficient 1.36 mJ/(K²·mol of atoms) (low-temperature specific heat).", "Measured: Sommerfeld coefficient 1.34 mJ/(K²·mol of atoms) (low-temperature linear term, rough value).", "Measured: electron–phonon coupling constant 0.35 (recommended thermodynamic lambda).", "Measured: electron–phonon coupling constant 0.35 (empirical, from tunnelling, Tc and specific heat).", "Measured: electron–phonon coupling constant 0.28 (point-contact (transport-like) lambda, free-electron model, point-contact spectroscopy)."], "structure": {"cell": {"a": 3.18, "c": 5.155}, "sites": [["Mg", "2c", "1/3", "2/3", 0.25]], "relaxed_in": "r²SCAN", "starting_structure": "a measured one from the Crystallography Open Database"}, "ground_state": {"method": "r²SCAN", "program": "dft", "energy_above_hull_meV_per_atom": 0, "magnetic_order": "none"}, "notes_on_the_results": {"notes": ["With an eighth of the points on the mesh for the Fermi surface, λ comes out 6% higher. That is usually mostly the coarser mesh's own error, and no error bar. The full mesh's density of states is within 3% of the converged one. The phonons' own mesh wasn't refined. At q = (0, 0, 0.5) and q = (0.5, 0, 0.5) in the reciprocal axes of the cell that is given, where a distortion would double the primitive cell, the phonons are merely interpolated, so an instability there could be missed."]}, "run_times": {"this_property": ["r²SCAN single point (2 atoms, 245 k-points): 4 s on 4 vCPUs (AMD EPYC).", "r²SCAN relaxation, 2 runs (2 atoms, 4 steps): 8 s (2,560 k-points) and 15 s (5,733 k-points) on 4 vCPUs (AMD EPYC).", "r²SCAN DFPT electron–phonon coupling with its ground state, Boltzmann resistivity and Eliashberg equations (2 atoms, 1,296 k-points, 48-point q-mesh, 24,576-point fine k- and q-mesh): 5.7 min on 16 vCPUs (AMD EPYC).", "Together these used 94 vCPU-minutes."]}}